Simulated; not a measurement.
{"formula": "Ag5CuF6", "space_group": "P-1", "property": "relaxed structure and formation energy", "method": {"name": "r²SCAN", "program": "dft", "known_error": "On oxides and halides in our tests, it missed measured formation enthalpies by 0.07 eV per atom and volumes by 1% on average. Its competing phases and elements may have used any of our builds. Put on one zero, their energies agreed within 0.13 meV per atom in nine of ten, but about one magnetic run in fifty ended in another state."}, "notes": ["A learned potential took the relaxation's first steps, and DFT finished it. No distortion of lower symmetry was looked for, except any that an order of spins or orbitals brings, so the crystal may be unstable against one.", "The hull is built from a list of measured and predicted phases of these elements, in the same method. Most of those were relaxed by a learned potential and then loosely by DFT, which in a few left the potential's cell as it was.", "In our tests the cohesive energies of 22 transition metals missed by 0.4 eV per atom on average, and a compound carries its elements' errors in proportion.", "The states at the Fermi level are averaged over about 0.1 eV.", "A label such as Ag1 counts that element's sites, in the structure's order.", "The formation energy is relative to fcc Ag, fcc Cu and F₂ molecules.", "Our list of phases has no other structure of this formula, so none was compared.", "Without a U, r²SCAN can turn an insulating oxide or halide with moments into a metal.", "r²SCAN can give a metal moments that are too large, or that the real one lacks, and can choose the wrong order."], "caution": "Some of these results are doubtful; see the notes after them.", "structure": {"cell": {"a": 6, "b": 5.644, "c": 5.923, "alpha": 118.53, "beta": 97.28, "gamma": 101.66}, "sites": [["Ag", "1a", 0, 0, 0], ["Ag", "2i", -0.0199, 0.6302, 0.2591], ["Ag", "2i", 0.4083, 0.8273, 0.1516], ["Cu", "1h", 0.5, 0.5, 0.5], ["F", "2i", 0.3459, 0.3488, 0.1287], ["F", "2i", 0.2739, 0.6943, 0.6239], ["F", "2i", 0.2632, 0.13, 0.4951]], "relaxed_in": "r²SCAN", "before_relaxation": {"source": "a calculated one from the Alexandria database", "space_group": "P-1", "cell": {"a": 5.848, "b": 5.856, "c": 5.873, "alpha": 114.86, "beta": 96.65, "gamma": 97.75}, "sites": [["Ag", "1a", 0, 0, 0], ["Ag", "2i", 0.0205, 0.725, 0.3316], ["Ag", "2i", 0.4396, 0.8315, 0.1249], ["Cu", "1h", 0.5, 0.5, 0.5], ["F", "2i", 0.248, 0.3857, 0.0878], ["F", "2i", 0.2566, 0.6846, 0.6795], ["F", "2i", 0.336, 0.1772, 0.496]]}}, "values": {"formation_energy_eV_per_atom": -1.192, "energy_above_hull_meV_per_atom": 70, "cohesive_energy_eV_per_atom": 3.15, "band_gap_eV": 0.0, "states_at_fermi_level_per_eV_per_atom": 0.2, "unenhanced_sommerfeld_coefficient_mJ_per_K2_per_mol_of_atoms": 0.47, "density_g_per_cm3": 7.14, "volume_Å3_per_atom": 13.89, "magnetic_order": "ferromagnetic", "kind_of_order_is_decided_in_this_method": false, "net_moment_μB_per_formula_unit": 0.93, "dimensions_of_bonding": 3, "is_polar": false, "nearest_neighbours_Å": {"Cu–F": 1.91, "Ag–F": 2.3}, "neighbours": {"Ag1": "6 F (2 at 2.30, 2 at 2.82 and 2 at 3.01 Å, the nearest two 180° apart) and 6 Ag (2 at 3.00, 2 at 3.12 and 2 at 3.17 Å)", "Ag2": "6 F (4 at 2.35 to 2.55 and 2 at 2.89 to 2.93 Å) and 5 Ag at 2.77 to 3.17 Å", "Ag3": "6 F at 2.36 to 2.80 Å and 3 Ag (1 at 2.85, 1 at 2.86 and 1 at 3.00 Å) [1 more F at 3.10 Å]", "Cu": "6 F (2 at 1.91, 2 at 1.95 and 2 at 2.26 Å) [CuF₆ octahedron, uneven bonds, angles 87 to 93°]", "F1": "1 Cu at 1.95 Å and 5 Ag at 2.30 to 2.93 Å", "F2": "1 Cu at 1.91 Å and 4 Ag at 2.44 to 2.80 Å", "F3": "1 Cu at 2.26 Å and 5 Ag at 2.35 to 2.82 Å"}, "shortest_distances_of_other_pairs_Å": {"Ag–Cu": 3.22}, "lowest_mixture_of_other_formulas": [{"formula": "Ag2CuF4", "space_group": "P2_1/c", "share_of_atoms": 0.583, "formation_energy_eV_per_atom": -1.465, "structure_is_from": "our own calculations"}, {"formula": "Ag5F4", "space_group": "C2/m", "share_of_atoms": 0.25, "formation_energy_eV_per_atom": -1.064, "structure_is_from": "our own calculations"}, {"formula": "Ag2F", "space_group": "P-3m1", "share_of_atoms": 0.167, "formation_energy_eV_per_atom": -0.847, "structure_is_from": "the Materials Project"}], "energy_above_that_mixture_meV_per_atom": 70}, "notes_on_the_results": {"notes": ["Another state ties with parallel spins, which are shown by convention.", "The crystal's relaxation moved far from the starting structure.", "Through their 6 F, Ag1 and Ag2 each share edges with 10 Ag and 2 Cu, and corners with 4 Ag (Ag–F–Ag 129 to 164°) and 2 Cu. Through its 6 F, Ag3 shares edges with 9 Ag and 3 Cu, and corners with 6 Ag (Ag–F–Ag 129 to 164°). Through its 6 F, Cu shares edges with 12 Ag, and corners with 6 Ag.", "The magnetic order is undecided, since the lowest states are too close to rank with confidence."]}, "run_times": {"relaxation_and_ground_state": ["The learned potential PET-MAD, first guess at the structure, which DFT may not use (12 atoms): 14 s on 4 vCPUs (AMD EPYC).", "r²SCAN single point (12 atoms, 60 k-points, spin-polarised): 22 s on 4 vCPUs (AMD EPYC).", "r²SCAN single point, 29 runs: from 8 s (12 atoms, 180 k-points, light settings) to 2.2 min (24 atoms, 320 k-points, spin-polarised) on 16 vCPUs (AMD EPYC), summing to 10 min.", "r²SCAN relaxation, 2 runs (12 atoms, spin-polarised): 45 s (252 k-points, 5 steps) and 2.1 min (280 k-points, 15 steps) on 16 vCPUs (AMD EPYC).", "r²SCAN single point with band energies, 2 runs (12 atoms, 640 k-points, bands at 347 k-points, spin-polarised): 63 to 66 s each on 16 vCPUs (AMD EPYC).", "Together these used 4.0 vCPU-hours."]}}